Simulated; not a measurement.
{"formula": "Bi2PdF8", "space_group": "C2/m", "property": "refractive index and optical absorption", "method": {"name": "r²SCAN+rVV10 by independent particles, moved to HSE06's gap, without excitons, local fields, phonons or spin–orbit coupling", "program": "dft", "known_error": "We have no test on magnets, and in our tests on 54 other crystals with direct gaps over 1.2 eV, it missed the refractive index measured below the gap by 3% on average."}, "notes": ["In a magnet one shift for all transitions is crude, and those within an ion's own shell, which colour many such crystals, are missing. With Bi, spin–orbit coupling could lower the edge by anything from almost nothing to about 1.2 eV, and no value from this spectrum is corrected for that. If p, d or f levels of Bi form a band edge, spin–orbit coupling mixes them, which can brighten a weak or forbidden transition, though not one that parity forbids, and can shrink the spread between polarisations.", "Spin–orbit coupling, which is left out, may change the gap and this spectrum.", "The onsets share the error of HSE06's gap. In our one test on a magnet of a 4d or 5d metal HSE06's gap was about 2 eV wider than the measured one, and in 44 magnetic insulators of 3d metals it missed by 0.7 eV on average.", "The remaining notes are on the crystal's structure and ground state.", "Without a U, the gap in r²SCAN+rVV10 of a compound with moments on an open d shell can be several times too narrow.", "r²SCAN+rVV10 can choose the wrong magnetic order, or give one to a crystal that really has none."], "values": {"refractive_index_at_long_wavelengths": 1.84, "electronic_permittivity": 3.37, "refractive_index_at_589_nm": 1.87, "refractive_index_at_589_nm_by_polarisation": {"at 38° from c": 1.79, "at 25° from a": 1.87, "along b": 1.95}, "birefringence_at_long_wavelengths": 0.14, "birefringence_at_589_nm": 0.163, "abbe_number": 31, "onset_of_direct_absorption_at_1_per_μm_eV": 3.88, "onset_above_band_gap_eV": 0.14, "onset_of_direct_absorption_at_10_per_μm_eV": 4.0, "direct_absorption_at_589_nm_per_μm": 0, "efficiency_of_an_ideal_solar_cell_0.5_μm_thick_by_direct_absorption_percent": 0.1}, "structure": {"cell": {"a": 13.576, "b": 3.68, "c": 5.846, "beta": 103.52}, "sites": [["Bi", "4i", 0.3288, 0, 0.3103], ["Pd", "2a", 0, 0, 0], ["F", "4i", 0.0964, 0, 0.5054], ["F", "4i", 0.1616, 0, 0.9831], ["F", "4i", 0.2907, 0, 0.6677], ["F", "4i", 0.4874, 0, 0.2095]], "relaxed_in": "r²SCAN+rVV10", "starting_structure": "a calculated one from the Alexandria database"}, "ground_state": {"method": "r²SCAN+rVV10", "program": "dft", "energy_above_hull_meV_per_atom": 61, "magnetic_order": "antiferromagnetic"}, "notes_on_the_results": {"notes": ["Every transition is moved up by 1.64 eV, which makes the least direct gap 3.83 eV, as in HSE06. The band gap in HSE06 is 3.74 eV, and without phonons nothing is absorbed between the two.", "The transition across r²SCAN+rVV10's least direct gap is forbidden or nearly so: its Kane energy 2|p|²/m is under 0.01 eV. No transition at that point up to 3.0 eV higher has a mean Kane energy of 1 eV.", "Some polarisation reaches 1 per μm at 3.87 eV, and at 4.03 eV all of them do, a spread of 0.16 eV. The first polarisation lies at 3° from b and the last at 4° from c, 88° apart.", "Up to 11 eV, the mean ε₂, smoothed by 0.1 eV, has peaks of 1.5 at 4.1 eV, 0.37 at 5.1 eV, 4.5 at 8.6 eV and 4.6 at 9.9 eV."]}, "run_times": {"this_property": ["HSE06 single point with band energies (22 atoms, 3×3×3 k-mesh, bands at 9 k-points, spin-polarised): 50 s on 16 vCPUs (AMD EPYC).", "r²SCAN+rVV10 single point with independent-particle optics (22 atoms, 150 k-points, 177 bands, k·p interpolation between the k-points, spin-polarised): 90 s on 16 vCPUs (AMD EPYC).", "r²SCAN+rVV10 single point with independent-particle optics (22 atoms, 150 k-points, 1 k-point for the optics, 41 empty bands, spin-polarised): 65 s on 16 vCPUs (AMD EPYC).", "Together these used 55 vCPU-minutes."]}}